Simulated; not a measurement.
{"formula": "Sr4(BO3)2(O2)", "space_group": "P-1", "property": "electric field gradients and quadrupole couplings", "method": {"name": "r²SCAN", "program": "dft", "known_error": "In our tests on 74 crystals, 83 quadrupole couplings of various elements lay typically 10% from the measured ones, and within 25% four times in five, though small ones can be far off."}, "notes": ["The gradients are for atoms at rest. Vzz is the tensor's principal value of largest size. A coupling is the size of eQVzz/h, for the isotope's tabulated quadrupole moment Q (Stone, IAEA, INDC(NDS)-0833, 2021). A site's number counts its element's sites in the structure's order.", "The remaining notes are on the crystal's structure and ground state.", "The gap in r²SCAN is typically 20 to 30% too narrow, by our tests."], "caution": "Some of these results are doubtful; see the notes after them.", "values": {"sites": {"Sr1": {"Vzz_1e21_V_per_m2": -6.65, "asymmetry": 0.28, "isotope": "87Sr", "quadrupole_coupling_size_MHz": 49.1, "highest_NQR_line_MHz": 8.13}, "Sr2": {"Vzz_1e21_V_per_m2": 4.82, "asymmetry": 0.64, "isotope": "87Sr", "quadrupole_coupling_size_MHz": 35.6, "highest_NQR_line_MHz": 5.73}, "Sr3": {"Vzz_1e21_V_per_m2": -8.55, "asymmetry": 0.84, "isotope": "87Sr", "quadrupole_coupling_size_MHz": 63.1, "highest_NQR_line_MHz": 9.88}, "Sr4": {"Vzz_1e21_V_per_m2": -6.84, "asymmetry": 0.48, "isotope": "87Sr", "quadrupole_coupling_size_MHz": 50.5, "highest_NQR_line_MHz": 8.25}, "B1": {"Vzz_1e21_V_per_m2": 2.63, "asymmetry": 0.12, "Vzz_axis": "along a", "isotope": "11B", "quadrupole_coupling_size_MHz": 2.58, "highest_NQR_line_MHz": 1.29}, "B2": {"Vzz_1e21_V_per_m2": 2.59, "asymmetry": 0.12, "Vzz_axis": "at 90° to its shortest bond (to O)", "isotope": "11B", "quadrupole_coupling_size_MHz": 2.54, "highest_NQR_line_MHz": 1.27}, "O1": {"Vzz_1e21_V_per_m2": -5.53, "asymmetry": 0.76, "isotope": "17O", "quadrupole_coupling_size_MHz": 3.42, "highest_NQR_line_MHz": 0.942}, "O2": {"Vzz_1e21_V_per_m2": -6.18, "asymmetry": 0.68, "isotope": "17O", "quadrupole_coupling_size_MHz": 3.83, "highest_NQR_line_MHz": 1.07}, "O3": {"Vzz_1e21_V_per_m2": -6.12, "asymmetry": 0.6, "isotope": "17O", "quadrupole_coupling_size_MHz": 3.79, "highest_NQR_line_MHz": 1.07}, "O4": {"Vzz_1e21_V_per_m2": 28.4, "asymmetry": 0.05, "isotope": "17O", "quadrupole_coupling_size_MHz": 17.6, "highest_NQR_line_MHz": 5.27}, "O5": {"Vzz_1e21_V_per_m2": 31.2, "asymmetry": 0.01, "isotope": "17O", "quadrupole_coupling_size_MHz": 19.3, "highest_NQR_line_MHz": 5.79}, "O6": {"Vzz_1e21_V_per_m2": -6.55, "asymmetry": 0.7, "isotope": "17O", "quadrupole_coupling_size_MHz": 4.05, "highest_NQR_line_MHz": 1.13}, "O7": {"Vzz_1e21_V_per_m2": 5.45, "asymmetry": 0.96, "isotope": "17O", "quadrupole_coupling_size_MHz": 3.37, "highest_NQR_line_MHz": 0.899}, "O8": {"Vzz_1e21_V_per_m2": -6.47, "asymmetry": 0.48, "isotope": "17O", "quadrupole_coupling_size_MHz": 4.01, "highest_NQR_line_MHz": 1.15}}}, "structure": {"cell": {"a": 6.66, "b": 8.706, "c": 8.63, "alpha": 120.43, "beta": 88.8, "gamma": 104.02}, "sites": [["Sr", "2i", 0.1696, 0.102, 0.3814], ["Sr", "2i", 0.2138, 0.3902, 0.8776], ["Sr", "2i", 0.2615, 0.6093, 0.465], ["Sr", "2i", 0.278, 0.0181, 0.9069], ["B", "2i", 0.0032, 0.3089, 0.1385], ["B", "2i", 0.4708, 0.6382, 0.7811], ["O", "2i", -0.001, 0.2861, 0.2877], ["O", "2i", 0.0421, 0.8449, 0.0355], ["O", "2i", 0.0595, 0.484, 0.167], ["O", "2i", 0.2161, 0.0708, 0.6526], ["O", "2i", 0.1792, 0.8838, 0.4874], ["O", "2i", 0.3757, 0.465, 0.6343], ["O", "2i", 0.4897, 0.202, 0.2307], ["O", "2i", 0.4728, 0.3455, 0.0578]], "relaxed_in": "r²SCAN", "starting_structure": "a calculated one from the Alexandria database"}, "ground_state": {"method": "r²SCAN", "program": "dft", "energy_above_hull_meV_per_atom": 53, "magnetic_order": "none"}, "notes_on_the_results": {"notes": ["By Löwdin's projections, B1's p orbital along the axis of Vzz holds 0.56 electrons, and the two across it 0.65 each on average; B2's p orbital along the axis of Vzz holds 0.57 electrons, and the two across it 0.65 each on average. These counts move charge from anions to cations, so they compare only between sites with like neighbours, and to about 0.03 electron. In our tests an imbalance of under 0.2 electron followed the gradient poorly.", "Where the asymmetry is near 1, Vzz's sign and axis say little.", "The remaining notes are on the crystal's structure and ground state.", "The crystal's relaxation moved far from the starting structure."]}, "run_times": {"this_property": ["r²SCAN single point with electric field gradients (28 atoms, 120 k-points): 16 s on 16 vCPUs (AMD EPYC).", "r²SCAN single point (28 atoms, 120 k-points): 29 s on 16 vCPUs (AMD EPYC).", "Together these used 12 vCPU-minutes."]}}